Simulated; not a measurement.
{"formula": "MoBr3", "space_group": "Pmmn", "property": "relaxed structure and ground state", "method": {"name": "r²SCAN", "program": "ABINIT 10.8.3", "in_general": "The crystal is relaxed with density functional theory in ABINIT, a plane-wave PAW code, using r²SCAN, a meta-GGA functional, with spin. DFT starts from a learned potential's guess (PET-MAD or PET-OMat) where that lies near the starting structure, and from the starting structure too where the guess goes far. A few collinear magnetic orders are tried wherever a moment survives, and the relaxation keeps the starting symmetry unless such an order lowers it. All this is at 0 K, for perfectly ordered crystals, without zero-point energy, spin–orbit coupling, a Hubbard U or long-range dispersion forces. ABINIT's PAW files are the JTH set, which was made with PBE."}, "caution": "Some of these results are doubtful; see the notes after them.", "structure": {"origin_choice": 2, "cell": {"a": 6.196, "b": 11.849, "c": 6.84}, "sites": [["Mo", "4f", 0.013, 0.25, 0.2468], ["Br", "2a", 0.25, 0.25, 0.936], ["Br", "2b", 0.25, 0.75, 0.4543], ["Br", "4e", 0.25, 0.0945, 0.4024], ["Br", "4e", 0.25, 0.6006, 0.9027]], "relaxed_in": "r²SCAN", "starting_structure": "a measured one from the Crystallography Open Database", "before_relaxation": {"space_group": "Pmmn", "origin_choice": 2, "cell": {"a": 6.077, "b": 11.442, "c": 6.605}, "sites": [["Mo", "4f", 0.0135, 0.25, 0.2461], ["Br", "2a", 0.25, 0.25, 0.9273], ["Br", "2b", 0.25, 0.75, 0.4427], ["Br", "4e", 0.25, 0.0896, 0.4069], ["Br", "4e", 0.25, 0.5955, 0.9082]]}}, "values": {"volume_Å3_per_atom": 31.39, "density_g_per_cm3": 4.44, "formation_energy_eV_per_atom": -0.806, "band_gap_eV": 2.03, "least_direct_gap_eV": 2.03, "magnetic_order": "antiferromagnetic", "net_spin_moment_μB_per_formula_unit": 0.0, "largest_atomic_spin_moment_μB": 1.93}, "measured": ["Measured at 298 K: a = 6.077 Å, b = 11.442 Å and c = 6.605 Å (Merlino et al., Chemistry of Materials, 2004; COD 4000455). The relaxed volume is 9.3% larger. In the measured cell, the relaxed fractional coordinates put every atom within 0.08 Å of its measured place."], "notes_on_the_results": {"notes": ["Relaxed MoBr₃: space group Pmmn, 16 atoms in the primitive cell, 31.39 Å³ per atom, 4.44 g/cm³", "Neighbours: Mo has 6 Br (3 at 2.58 and 3 at 2.61 Å) and 2 Mo at 2.94 and 3.26 Å [MoBr₆ octahedron, angles 85 to 92°]. Br1 has 2 Mo at 2.58 Å (69° apart). Br2 has 2 Mo at 2.61 Å (77° apart). Br3 has 2 Mo at 2.58 Å (69° apart). Br4 has 2 Mo at 2.61 Å (77° apart).", "The strongest bonds, judged by their lengths, form chains, and the shortest contact between those is Br–Br at 4.05 Å.", "DFT ends in this structure both from the starting structure and from a learned potential's guess.", "Formation energy: −0.806 eV per atom, from bcc Mo (space group Im-3m) and solid Br₂ (space group Cmce).", "Magnetism: antiferromagnetic, with no net moment. Spins are opposed in all of the Mo–Mo pairs at 2.94 Å and in all at 3.26 Å. The spins form alternating (110) layers, 2.6 to 2.9 Å apart. The moments within atomic spheres, whose radii are about 0.4 of each atom's shortest bond and so grow with it, are Mo ±1.93 μB.", "This is the lowest state found from 18 collinear starts. On the structure relaxed from parallel spins, rougher runs with fewer k-points give the states these energies in meV per Mo, by the share of Mo–Mo pairs that are opposed: all at 2.78 Å, none at 6.81 Å, all at 6.86 Å and all at 6.91 Å, −112; this order (all at 2.78 Å, all at 6.81 Å, none at 6.86 Å and all at 6.91 Å), −112; all at 2.78 Å, half at 6.81 Å, none at 6.86 Å and half at 6.91 Å, −112; all at 2.78 Å, all at 6.81 Å, all at 6.86 Å and none at 6.91 Å, −111; parallel (1.5 μB on Mo), 0. With each relaxed and with the full k-points, this state lies 128 meV per Mo below parallel spins. The order that is lowest in the list has no final run to set against this one, so the pattern of the opposed spins is in doubt. The list leaves out further states, from −111 up.", "Band gap (r²SCAN): 2.03 eV, direct, at the zone-boundary point k = (0.5, 0.5, 0). Here k is in the reciprocal axes of the conventional cell."], "on_the_method": {"caveats": ["The order that is lowest in the list has no final run to set against this one, so the pattern of the opposed spins is in doubt."]}}, "run_times": {"this_calculation": ["ABINIT, r²SCAN single point, 60 runs: from 3.2 min (16 atoms, 12 k-points, light settings) to 68 min (32 atoms, 24 k-points, spin-polarised) on 16 vCPUs, summing to 18 h.", "The learned potential PET-OMat, finite-difference Hessian to precondition DFT's relaxation, 26 runs: from 7 s (16 atoms) to 12 s (32 atoms) on 4 vCPUs, summing to 4.0 min.", "ABINIT, r²SCAN relaxation, 25 runs: from 34 min (16 atoms, 12 k-points, spin-polarised, 3 steps) to 6.9 h (32 atoms, 9 k-points, spin-polarised, 10 steps) on 16 vCPUs, summing to 49 h.", "ABINIT, r²SCAN relaxation, unfinished (32 atoms, 8 k-points, spin-polarised): 8.0 h on 16 vCPUs (AMD EPYC).", "ABINIT, r²SCAN single point with band energies (16 atoms, 48 k-points, bands at 128 k-points, spin-polarised): 51 min on 16 vCPUs (AMD EPYC).", "Together these used 1213 vCPU-hours."]}}